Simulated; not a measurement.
{"material": "A free film of tetragonal (P4₂/nmc) Hf0.5Zr0.5O2 with (110) faces, 6 layers of cations thick, at its crystal's own lattice, with 2 × (H2O taken up) on each face of the cell", "series": ["A free film of tetragonal (P4₂/nmc) Hf0.5Zr0.5O2 with (110) faces, 6 layers of cations thick, at its crystal's own lattice, with both faces ended alike. What changes is the ending.", "A free film of a compound in the phase tetragonal (P4₂/nmc) with (110) faces, 6 layers of cations thick, at its crystal's own lattice, with 2 × (H2O taken up) on each face of the cell. What changes is the compound.", "A free film of Hf0.5Zr0.5O2 with faces that come from the fluorite cube's {100}, 6 layers of cations thick, at its crystal's own lattice, with 2 × (H2O taken up) on each face of the cell. What changes is the phase and its face.", "A free film of tetragonal (P4₂/nmc) Hf0.5Zr0.5O2 with (110) faces, 6 layers of cations thick, at its crystal's own lattice, with n × (H2O taken up) on each face of the cell. What changes is the number n.", "A free film of tetragonal (P4₂/nmc) Hf0.5Zr0.5O2 with (110) faces, at its crystal's own lattice, with 2 × (H2O taken up) on each face of the cell. What changes is the thickness."], "method": "Plane-wave PAW DFT in VASP 6.6.1, with static nuclei and a 600 eV cutoff, on a neutral periodic film of Hf6Zr6O28H8 with 14 Å of vacuum and a dipole correction. It was cut from the crystal's r²SCAN+rVV10 structure (indexed on a cell of 3.580, 3.580 and 5.181 Å at 90.0°, 90.0° and 90.0°), with a face of 5.062 × 5.181 Å at 90.0°. Hf and Zr fill alternate planes, which cross the film. Energies are on a 2×2 k-mesh that is shifted off Γ. Levels are on a 2×2 one with Γ, which can miss a band's edge, and so are HSE06's energies, as differences from r²SCAN+rVV10's. One-shot HSE06 is HSE06's energy and levels on r²SCAN+rVV10's orbitals, without self-consistency. There is no vibrational energy, substrate or electrode. The learned potential PET-MAD, with an electrostatic term of ours, relaxed 543 arrangements of a face on 1 cut of the crystal, with the inside held, and then 28 whole films. It also relaxed 1 start made from the forms that like films take at another thickness or strain, in a smaller cell or in a like compound, or from its own with Hf and Zr exchanged. With steps from PET-MAD, r²SCAN+rVV10 relaxed 2 structures, and this is the lowest that keeps the phase. The others ended -0.06 eV from it. No larger cell was searched, and no other phase unless this film or a like one fell into it. Every atom was free, with no symmetry. The other functionals' values are single points on that structure and on its crystal's. By our own marks, a film keeps its phase if at most a twentieth of its middle layers' bonds break, as few are new, and as vectors they lie within 0.3 Å of the crystal's on average, and keep 40% of the differences between their lengths. A bond that moves by over 1.2 Å counts as broken.", "known_errors": ["r²SCAN+rVV10's adsorption energies of water, with no vibrations, against 10 heats measured on oxides' powders: 39% off on average (our mark is 25%), and 10 are too large in size; the changes between them are 59% off (mark 50%), and 26 of 33 go the right way. This missed our marks.", "r²SCAN+rVV10's adsorption energies of water and ammonia, with no vibrations, against 6 from thermal desorption off single faces of TiO2 and MgO: 24% off on average (our mark is 25%), and 5 are too large in size; the changes between them are 40% off (mark 50%), and 6 of 6 go the right way. This met our marks.", "r²SCAN+rVV10's surface energies with water, against 7 measured on powders: 62% off on average (our mark is 25%), and 0 are too large in size; the changes between them are 92% off (mark 50%), and 13 of 17 go the right way. This missed our marks.", "The crystals' ionisation energies in HSE06, one-shot or self-consistent, against 9 from photoemission on oxides and GaN: 7% off on average (our mark is 10%), and 3 are too large in size; the changes between them are 71% off (mark 50%), and 24 of 27 go the right way. This missed our marks.", "A search with twice the effort, from another seed, found a lower form, by over 0.02 J/m², in 3 of 34 films with an ending or moved ions that keep their phase. The largest gain was 0.09 J/m², or 8% of their mean surface energy.", "The records give the forms so found, but a film with no such start may have missed as much.", "With hydrogen on the faces, the levels depend on which of several nearly tied arrangements is lowest. In 33 of our first 94 watered films with several forms, those within 0.1 eV of each other differed by over 0.5 eV in the vacuum's step, and by up to 1.9 eV, or 30% of an ionisation energy.", "In PBEsol, Quantum ESPRESSO's energies for each area differ from VASP's by 1.1% on average, in 82 of our bare films.", "On average over the 306 of our bare Hf0.5Zr0.5O2 films that had both, one-shot HSE06 differs from self-consistent HSE06 by 0.2% in the energy for each area, +0.05 eV (+0.6%) in the ionisation energy and +0.13 eV (+2.4%) in the gap."], "doubts": ["Some of these results are doubtful; see the notes after them."], "thickness_at_the_crystal's_density_nm": 1.52, "r²SCAN+rVV10_phase": "Of the 48 bonds that its middle has as cut, it has broken 0, and it has made 0 new. As vectors they lie 0.02 Å from the crystal's, and have 98% of the differences between their lengths. The coordination there is 6.8. So it keeps its phase. It is only metastable, as another film that was found lies 0.06 eV a cell (5 meV per cation) lower in r²SCAN+rVV10, at the same lattice. Of the 48 bonds that that one's middle has as cut, it has broken 4, and it has made 0 new. As vectors they lie 0.45 Å from the crystal's, and have 88% of the differences between their lengths. The coordination there is 6.8. So it has left its phase, as it was cut. Of the compound's crystals that we calculated, each turned and strained to fit, the nearest to its middle is polar orthorhombic (Pca2₁), with the atoms a root-mean-square 0.03 Å off, and the next is antipolar orthorhombic (Pbca), at 0.09 Å.", "energies": {"about": "The film's energy over that of its crystal and the gases, for the area of its two faces, so it's their mean. The cell takes up 4 H2O, as free molecules at 0 K.", "surface_energy_J_per_m2": {"r²SCAN+rVV10": -0.238, "r²SCAN": -0.271, "PBEsol": -0.312, "LDA": -0.655, "one-shot HSE06": -0.125, "HSE06": -0.13}, "the_compound's_usual_phase": "monoclinic (P2₁/c)", "the_film's_energy_over_that_phase's_crystal_and_the_gases_meV_per_cation": {"r²SCAN+rVV10": 29.9, "r²SCAN": 40.1, "PBEsol": 21.5, "LDA": -94.0, "one-shot HSE06": 91.8, "HSE06": 89.4}, "its_own_crystal's_part_of_that_meV_per_cation": {"r²SCAN+rVV10": 94.9, "r²SCAN": 114.1, "PBEsol": 106.6, "LDA": 84.7, "one-shot HSE06": 125.9, "HSE06": 124.8}, "coverage": "7.63 × (H2O taken up) per nm²", "energy_of_the_change_from_the_bare_film_eV": {"for": "each (H2O taken up)", "r²SCAN+rVV10": -1.99, "r²SCAN": -1.793, "PBEsol": -1.78, "LDA": -2.327, "one-shot HSE06": -1.586, "HSE06": -1.588, "methods_agree_on_the_sign": "yes"}}, "r²SCAN+rVV10_stress": {"about": "The film's stress beyond its crystal's, as the mean of its two faces. It's positive where a face would shrink, and x is along the cell's first axis.", "surface_stress_N_per_m": {"xx": -0.88, "yy": 0.23, "xy": 0.01}}, "levels_eV": {"the_top's_vacuum_over_the_bottom's": {"r²SCAN+rVV10": -0.01, "r²SCAN": -0.01, "PBEsol": -0.01, "LDA": -0.01, "HSE06": -0.01}, "about_the_edges": "Against the vacuum beside each face. The film's own edges are its last filled and first empty levels, wherever in the film they lie. The crystal's edges are those of the bulk, placed by the mean potential at the middle layers' cations, so they leave out surface states and confinement.", "the_film's_own_edges": {"r²SCAN+rVV10": {"top": {"ionisation_energy": 5.93, "electron_affinity": 1.08}, "bottom": {"ionisation_energy": 5.94, "electron_affinity": 1.08}, "gap": 4.85}, "one-shot HSE06": {"top": {"ionisation_energy": 6.7, "electron_affinity": 0.58}, "bottom": {"ionisation_energy": 6.7, "electron_affinity": 0.59}, "gap": 6.12}, "HSE06": {"top": {"ionisation_energy": 6.67, "electron_affinity": 0.74}, "bottom": {"ionisation_energy": 6.68, "electron_affinity": 0.75}, "gap": 5.93}}, "the_crystal's_edges": {"r²SCAN+rVV10": {"top": {"ionisation_energy": 6.04, "electron_affinity": 1.23}, "bottom": {"ionisation_energy": 6.05, "electron_affinity": 1.24}, "gap": 4.81}, "one-shot HSE06": {"top": {"ionisation_energy": 6.75, "electron_affinity": 0.72}, "bottom": {"ionisation_energy": 6.76, "electron_affinity": 0.72}, "gap": 6.03}, "HSE06": {"top": {"ionisation_energy": 6.74, "electron_affinity": 0.8}, "bottom": {"ionisation_energy": 6.74, "electron_affinity": 0.81}, "gap": 5.94}}, "change_in_the_crystal's_ionisation_energy_from_the_bare_film_as_the_faces'_mean": {"r²SCAN+rVV10": -2.12, "one-shot HSE06": -2.12, "HSE06": -2.15, "methods_agree_on_the_sign": "yes"}}, "r²SCAN+rVV10_structure": {"about": "Coordinations are Hoppe's effective ones, with their weighted bond lengths. An anion's charge is Bader's, with its hydrogens'. A face's anions are those down to 1.2 Å under its outer layer of cations.", "space_group_within_0.05_A": "P2", "its_cut_leaves_two_like_faces": true, "the_crystal": {"coordination": 6.7, "bond_A": 2.15, "bader_charge_e": 2.68, "anions": ["8 O on 4 cations at 2.22 Å, -1.34 e"]}, "layers_of_cations_from_the_top": {"coordination": [7.6, 6.3, 6.8, 6.8, 6.3, 7.6], "bond_A": [2.192, 2.129, 2.155, 2.155, 2.129, 2.192], "bader_charge_e": [2.71, 2.67, 2.68, 2.68, 2.67, 2.71]}, "spacings_between_them_A": [2.531, 2.524, 2.534, 2.525, 2.531], "their_changes_from_the_crystal's_percent": [0.0, -0.3, 0.1, -0.3, 0.0], "each_face's_anions_and_any_foreign_ones_inside": {"top": ["1 O on 4 cations at 2.23 Å, -1.33 e", "4 OH on 2 cations at 2.22 Å, -0.68 e"], "bottom": ["1 O on 4 cations at 2.23 Å, -1.33 e", "4 OH on 2 cations at 2.22 Å, -0.68 e"]}, "cell_A": [[5.062, 0.0, 0.0], [0.0, 5.181, 0.0], [0.0, 0.0, 30.8]], "fractional_positions": {"H": "0.2498 0.7370 0.7723; 0.2689 0.2417 0.7718; 0.9510 0.4667 0.7487; 0.5555 0.9662 0.7481; 0.9481 0.9662 0.2519; 0.5525 0.4667 0.2513; 0.2344 0.2416 0.2283; 0.2537 0.7367 0.2277", "O": "0.1927 0.6686 0.7448; 0.3213 0.1727 0.7442; 0.8191 0.3327 0.7416; 0.6857 0.8296 0.7413; 0.2713 0.7965 0.6664; 0.2381 0.2995 0.6657; 0.7362 0.2064 0.6643; 0.7722 0.7034 0.6641; 0.2495 0.6994 0.5824; 0.2545 0.2023 0.5823; 0.7555 0.2996 0.5818; 0.7474 0.7965 0.5816; 0.2518 0.3018 0.5000; 0.7519 0.2027 0.5000; 0.7519 0.6990 0.5000; 0.2519 0.7980 0.5000; 0.7565 0.7968 0.4185; 0.7484 0.2999 0.4182; 0.2493 0.2025 0.4178; 0.2542 0.6996 0.4176; 0.7313 0.7035 0.3359; 0.7672 0.2065 0.3358; 0.2654 0.2997 0.3344; 0.2322 0.7967 0.3336; 0.8178 0.8295 0.2587; 0.6845 0.3327 0.2585; 0.1822 0.1728 0.2560; 0.3109 0.6685 0.2552", "Zr": "0.9965 0.0037 0.7054; 0.5009 0.9977 0.6233; 0.0010 0.9999 0.5411; 0.5029 0.0001 0.4589; 0.0029 0.9980 0.3768; 0.5072 0.0038 0.2947", "Hf": "0.5113 0.5044 0.7052; 0.0044 0.4959 0.6230; 0.5027 0.5003 0.5412; 0.0014 0.5006 0.4589; 0.4995 0.4960 0.3771; 0.9923 0.5045 0.2948"}}, "notes_on_the_results": {"doubts": ["The bare film that its change counts from is only metastable, 0.64 J/m² over one that has left the phase, in r²SCAN+rVV10.", "No barrier towards the lower film was calculated, so this one may only rest on a shoulder on the way there."]}, "run_times": ["a crystal's r²SCAN+rVV10 relaxation in VASP, with steps from PET-MAD, 5 runs (12 to 24 atoms): 246 to 776 s each on 16 vCPUs (AMD EPYC, Intel Xeon).", "a search of the faces with the learned potential PET-MAD, 5 runs (36 to 48 atoms): 212 to 513 s each on 16 vCPUs (AMD EPYC, Intel Xeon).", "a film's r²SCAN+rVV10 relaxation in VASP, with steps from PET-MAD, 5 runs (36 to 48 atoms): 398 to 1,205 s each on 16 vCPUs (AMD EPYC).", "relaxations with the learned potential PET-MAD, 6 runs (36 to 48 atoms): 38 to 80 s each on 8 vCPUs (AMD EPYC, Intel Xeon).", "a film's single points in VASP, in r²SCAN+rVV10, r²SCAN, PBEsol and the LDA, with Bader's charges by critic2, 2 runs (36 to 48 atoms): 572 to 617 s each on 16 vCPUs (AMD EPYC).", "a film's one-shot HSE06 single point in VASP, after one in r²SCAN+rVV10, 2 runs (36 to 48 atoms): 319 to 548 s each on 16 vCPUs (AMD EPYC, Intel Xeon).", "a film's HSE06 single point in VASP, after one in r²SCAN+rVV10, 2 runs (36 to 48 atoms): 2,663 to 3,234 s each on 32 vCPUs (AMD EPYC).", "a crystal's single points in VASP, in r²SCAN+rVV10, r²SCAN, PBEsol and the LDA, with Bader's charges by critic2 (12 atoms): 136 s on 8 vCPUs (Intel Xeon).", "a crystal's one-shot HSE06 single point in VASP, after one in r²SCAN+rVV10, 3 runs (12 atoms): 97 to 210 s each on 8 vCPUs (AMD EPYC).", "a crystal's HSE06 single point in VASP, after one in r²SCAN+rVV10 (12 atoms): 750 s on 16 vCPUs (AMD EPYC).", "a crystal's single points in VASP, in r²SCAN+rVV10, r²SCAN, PBEsol and the LDA, with Bader's charges by critic2, 2 runs (12 atoms): 192 to 322 s each on 16 vCPUs (AMD EPYC).", "a crystal's HSE06 single point in VASP, after one in r²SCAN+rVV10, 2 runs (12 atoms): 929 to 1,123 s each on 32 vCPUs (AMD EPYC).", "a molecule's r²SCAN+rVV10 relaxation in VASP, and its single points in the other functionals (3 atoms): 457 s on 16 vCPUs (AMD EPYC)."]}